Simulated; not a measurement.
{"property": "capture of carriers at a defect's level", "host": "β-Ga₂O₃", "formula": "Ga2O3", "space_group": "C2/m", "defect": "Zr on a site of Ga next to a vacancy of Ga", "symbol": "Zr_Ga–v_Ga", "level": "(+1/0)", "lies_on": "site 1 of Ga's 2 kinds (4 O at a mean 1.84 Å in the crystal) and site 1 of Ga's 2 kinds (4 O at a mean 1.84 Å in the crystal)", "method": "Every value is calculated by DFT, and not measured, in our plane-wave PAW DFT code. Each is under its method's name: the screened hybrid HSE06; DD-r²SCAN, which is r²SCAN with a share of 1/ε∞ = 0.265 of unscreened exact exchange; the middle-range hybrid HISS; or plain r²SCAN, whose gap is too narrow. The cell has 170 sites, on r²SCAN's lattice, with one mean-value k-point and smooth cutoffs centred on 510 eV (HSE06 and HISS) and 540 eV (DD-r²SCAN and r²SCAN). Each charge's start came from a search of many sites, shapes and spins in r²SCAN and HSE06, on an earlier build, or from further HSE06 relaxations that bettered it. HSE06 relaxed those starts. To find two states that a downhill path joins, one charge's structure is then given the other charge and relaxed. Each method relaxed both states at those spins, and followed each along the line through the minima, with closed shells kept unpolarised. Lower electronic states were searched for at both minima's structures, and not at the other points. The points take a looser SCF tolerance than the default, which moved a test's energy by under 0.2 meV. Where the carrier leaves its orbital on the defect, the difference of the two curves is extended as a straight line. Levels have Kumagai and Oba's correction (Phys. Rev. B 89, 195205), and count from that method's own band edges. The ions beyond the cell are added, as a second vibration that a point charge displaces, to the relaxation energies, Huang–Rhys factors, light, barriers and cross-sections. Cross-sections follow Alkauskas, Yan and Van de Walle (Phys. Rev. B 90, 075202), on each method's anharmonic curves. All take HSE06's electron–phonon coupling with the bands within 26 meV of the edge, uncorrected for the cell's charge, and a point charge's Sommerfeld factor at HSE06's harmonic mean mass. That analysis is by our own code. There is no spin–orbit coupling, dispersion term, vibrational entropy or narrowing of the gap by vibrations.", "lab_check": {"result": "This kind missed most of the marks that were set before it was compared with measurements. Only its levels passed. The figures are HSE06's, mostly for Si, Ge and GaN, and no gate oxide or silicon nitride was checked.", "levels": "Passed in HSE06 and DD-r²SCAN, and missed in the other two. 55 of 57 were found, and missed by 0.13 eV on average (10% of the gap), and by up to 0.67. DD-r²SCAN's missed by 0.13, HISS's by 0.18 and r²SCAN's by 0.28. Differences within a host missed by 0.14 eV, which is 90% of their mean size, though those over 0.2 eV had the right sign in 93% of pairs. The only three in oxides (Ga₂O₃ and ZnO) were all about 0.4 eV too shallow (34 to 71% of their depth). HSE06's gaps of GaN and AlN are 8% too narrow, and the other hybrids' 5 to 16% too wide. Oxides' gaps may be further off.", "relaxation_energies": "Missed. 20 were too large by 0.17 eV on average (53% of the measured mean), as an offset and not a factor, and the other hybrids' were larger still. In GaN about 0.07 eV of that comes from how the measured ones are defined. Changes within a host were good to 28%, and those over 0.1 eV had the right sign in 96% of pairs. Ten phonon energies were 37% too low, largely as they leave out the ions beyond the cell.", "light": "Missed. All 16 energies were too low, by 0.45 eV on average (17%; DD-r²SCAN's missed by 12% and HISS's by 11%) and by up to 1.3 in ZnO, though changes over 0.2 eV within a host all had the right sign. Ten widths in GaN were within 11% on average, but their order was unreliable.", "cross_sections": "Missed badly. 30 of 44 got a value. The 16 that release under three times their relaxation energy were off by a median factor of 10, and by up to 10⁵. The other 14 were off by a median factor of about 6,000, and by up to 10¹⁰ or more, nearly all too low, as were all 7 at attractive centres.", "barriers": "Missed. The cross-sections' own had a value for only 11, which missed by 0.02 eV on average, or as much as their size. Of the 16 classical barriers on the curves, 8 were under 0.1 eV, and the rest were 0.12 to 2.3 eV. So a high barrier or a small cross-section here doesn't show that the real capture is slow."}, "known_error": "A random sample, of 69 levels of 25 defects, was repeated in HSE06 in a cell about twice as large, at one k-point. In gaps over 2 eV the levels moved by 0.3% of the gap on average, the relaxation energies by 1.5% of their mean and the barriers by 5% of theirs. In narrower gaps those were 1.3%, 7% and 27%, the last mostly in a few cases. Cross-sections typically moved under twofold, but at worst by over 10⁵ (in Ge). By the later, fuller set of those repeats, about one in nine distances between the minima, and one in seven Huang–Rhys factors, moved by 10% or more. Searching 26 crossings in all coordinates changed their barriers by about 20% of their mean, and lowered 5 by over 0.1 eV. In a small cell, VASP's HSE06 repeated 172 sums of the two relaxation energies to 0.3% of their mean in the wider gaps, and to 0.5% in the narrower. In one more it ended in another electronic state, and was 55% higher. A barrier that rests on an extended curve is rough. Searching 61 defects again, with three times the random moves, found a lower state at 7 of their 183 stable charges (4%).", "definitions": "Q is the mass-weighted distance along the straight line from the higher charge's minimum (x = 0) to the lower's (x = 1). A charge's relaxation energy is its energy at the other's structure above its own minimum. Its phonon energy is from the cell's curvature along Q about that minimum, and its Huang–Rhys factor counts the phonons in its relaxation. A barrier on the curves is the least classical energy at which the two states meet, with the carrier at its band's edge. Tunnelling or a crossing off the line can make a real activation energy far lower, and a repulsive centre's field adds to it. Marcus's is (released − λ)²/4λ, for the mean relaxation energy λ, where the two are within twofold. A capture is inverted if it releases more than the final charge's relaxation energy. Light's energies are vertical ones, between the level and that band's edge. They're given where they lie in the gap and both charges keep the carrier on the defect, and don't show that it glows. A width is at half height, for a Gaussian. It takes one vibration along the line for all those in the cell, and so is narrower than they would give wherever soft and stiff ones both take part. A cross-section is for direct capture by many phonons alone, into one final structure, and is the coefficient over √(3kT/m), with the density-of-states mass. It leaves out capture through excited or hydrogen-like states, other vibrations, Auger capture and light, so a real one can be far larger. The carrier is taken to be in its band, though many oxides trap holes by themselves. A host's atom between the sites, with an empty site beside it, has sometimes just swung aside by about 1 Å, with its bonds whole. A small v is a vacancy.", "notes_with_values_in_HSE06_unless_they_name_another_method": ["In this host HSE06 traps a hole with no defect, about 0.24 eV from its band's edge. So a defect binds one only by as much as its level is deeper than that.", "Some of these results are doubtful; see the notes after them."], "band_gap_eV": {"HSE06": 4.21, "DD-r²SCAN": 5.54, "HISS": 5.39, "r²SCAN": 3.02}, "level_above_valence_band_eV": {"HSE06": 0.36, "DD-r²SCAN": 1.03, "HISS": 0.83}, "distance_between_the_minima_u½Å": {"HSE06": 2.48, "DD-r²SCAN": 2.93, "HISS": 3.08}, "longest_move_of_an_atom_Å": {"HSE06": 0.25, "DD-r²SCAN": 0.21, "HISS": 0.22}, "part_of_each_relaxation_energy_from_ions_beyond_the_cell_eV": 0.3, "states": [{"charge": 1, "net_spin_μB": 1, "structure_in_HSE06": "One Zr lies between the sites, with 6 O at 2.06 to 2.08 Å. A 4-fold site of Ga is empty, 1.81 Å from the Zr. A 4-fold site of Ga is empty, 1.80 Å from the Zr. The two empty sites are 3.61 Å apart.", "relaxation_is_a_rough_one_from_an_extended_curve_in": "HSE06, DD-r²SCAN and HISS", "relaxation_energy_eV": {"HSE06": 1.13, "DD-r²SCAN": 1.23, "HISS": 1.35}, "phonon_energy_meV": {"HSE06": 35, "DD-r²SCAN": 31, "HISS": 30}, "Huang_Rhys_factor": {"HSE06": 28.0, "DD-r²SCAN": 34.0, "HISS": 39.0}}, {"charge": 0, "net_spin_μB": 2, "structure_in_HSE06": "One Zr lies between the sites, with 6 O at 2.07 Å. A 4-fold site of Ga is empty, 1.80 Å from the Zr. A 4-fold site of Ga is empty, 1.80 Å from the Zr. The two empty sites are 3.61 Å apart.", "relaxation_energy_eV": {"HSE06": 1.46, "DD-r²SCAN": 1.55, "HISS": 1.63}, "phonon_energy_meV": {"HSE06": 38, "DD-r²SCAN": 37, "HISS": 37}, "Huang_Rhys_factor": {"HSE06": 34.0, "DD-r²SCAN": 38.0, "HISS": 40.0}}], "electron_capture": {"reaction": "Zr_Ga–v_Ga(+1) + e⁻ → Zr_Ga–v_Ga(0)", "centre": "attractive", "energy_released_eV": {"HSE06": 3.85, "DD-r²SCAN": 4.51, "HISS": 4.56}, "barrier_rests_on_an_extended_curve_in": "HSE06, DD-r²SCAN and HISS", "barrier_on_the_curves_eV": {"HSE06": "0.6 to 1.1, by whether the extension is straight or follows the carrier's eigenvalue, whose 0.6 is usually the nearer"}, "Marcus's_barrier_eV": {"HSE06": 1.26, "DD-r²SCAN": 1.75, "HISS": 1.58}, "emitted_light_eV": {"HSE06": 2.39, "DD-r²SCAN": 2.96, "HISS": 2.93}, "its_width_at_0_K_eV": {"HSE06": 0.68, "DD-r²SCAN": 0.62, "HISS": 0.62}, "doubts_on_the_cross_section": "The coupling along the line is very weak, as it is where symmetry forbids it, so other vibrations, or a band just past the edge, may carry the capture. An attractive centre often captures much faster through its hydrogen-like states.", "direct_multiphonon_cross_section_at_300_K_cm²": {"DD-r²SCAN": "under 1e-24", "HISS": "under 1e-24"}, "in_HSE06": {"coupling_eV_per_u½Å": 0.0007, "coupling_taken_at": "Zr_Ga–v_Ga(+1)", "Sommerfeld_factor_at_300_K": 7.7}}, "hole_capture": {"reaction": "Zr_Ga–v_Ga(0) + h⁺ → Zr_Ga–v_Ga(+1)", "centre": "neutral", "energy_released_eV": {"HSE06": 0.36, "DD-r²SCAN": 1.03, "HISS": 0.83}, "barrier_rests_on_an_extended_curve_in": "HSE06, DD-r²SCAN and HISS", "barrier_on_the_curves_eV": {"DD-r²SCAN": 0.01, "HISS": 0.06}, "Marcus's_barrier_eV": {"HSE06": 0.17, "DD-r²SCAN": 0.02, "HISS": 0.07}, "absorbed_light_that_frees_the_carrier_eV": {"HSE06": 1.82, "DD-r²SCAN": 2.58, "HISS": 2.46}, "doubts_on_the_cross_section": "A value over 1.1e-14 cm² passes what s-wave scattering allows at 300 K, so it only shows that the capture is very fast.", "direct_multiphonon_cross_section_at_300_K_cm²": {"HSE06": 1.1e-16, "DD-r²SCAN": 2e-14, "HISS": 3.3e-15}, "its_range_among_the_hybrids_in_decades": 2.3, "in_HSE06": {"coupling_eV_per_u½Å": 0.027, "coupling_taken_at": "Zr_Ga–v_Ga(+1)", "Sommerfeld_factor_at_300_K": 1.0, "coefficient_at_300_K_cm³_per_s": 6.6e-10, "cross_section_cm²": {"150 K": 2.3e-17, "450 K": 2.6e-16}, "its_activation_energy_near_300_K_eV": 0.06}}, "agreement_between_methods": {"the_level_lies": {"in the gap's lower half": "HSE06, DD-r²SCAN and HISS"}, "the_lower_barrier_on_the_curves_is": {"the hole's": "DD-r²SCAN and HISS"}, "the_electron's_capture_is": {"inverted": "HSE06, DD-r²SCAN and HISS"}, "the_hole's_capture_is": {"not inverted": "HSE06, DD-r²SCAN and HISS"}, "range_of_λ_among_the_hybrids_as_percent_of_its_mean": 14}, "atoms_in_HSE06": {"orbital_that_takes_the_carrier": "By Löwdin's projections at x = 0.5 and one k-point, which can make like atoms differ, it has 39% on O10 (mostly p) and 39% on O9 (mostly p), and 13% on the half of the atoms that is furthest from the defect.", "bonds_and_near_distances_that_change_most_Å_from_+1_to_0": ["O9–O10 2.33 → 2.82", "Ga3–O10 2.055 → 1.935", "O9–Ga4 2.057 → 1.938", "O10–Ga1 1.953 → 1.861", "Ga2–O9 1.953 → 1.861", "O9–Ga6 1.903 → 1.832", "O10–Ga5 1.904 → 1.833"], "shortest_distances_between_a_vacancy's_neighbours_Å": ["O–O 3.04 → 3.04 (3.04 in the perfect crystal)", "O–O 3.04 → 3.04 (3.04 in the perfect crystal)", "O–O 3.04 → 3.05 (2.95 in the perfect crystal)", "O–O 3.05 → 3.05 (2.95 in the perfect crystal)", "O–O 3.05 → 3.05 (2.95 in the perfect crystal)", "O–O 3.06 → 3.05 (2.95 in the perfect crystal)"], "columns": "atom | place at x = 0, in Å from the defect's middle | move to x = 1, in Å | moments at x = 0 and 1, in μB | Bader charges likewise", "nearest_atoms": ["Zr1 | -0.01 0.02 0.00 | 0.01 -0.02 0.00 | 0.00 0.00 | 2.76 2.75", "O1 | -1.18 -0.01 -3.47 | -0.01 0.01 -0.01 | 0.88 0.88 | -0.72 -0.73", "O2 | 1.18 -0.02 3.48 | 0.00 0.01 0.00 | 0.88 0.88 | -0.72 -0.73", "O3 | 0.38 -1.53 -1.34 | 0.01 0.00 -0.02 | 0.01 0.01 | -1.35 -1.35", "O4 | -0.39 -1.52 1.34 | 0.00 0.00 0.01 | 0.01 0.01 | -1.35 -1.35", "O5 | 0.39 1.51 -1.35 | 0.00 0.00 0.00 | 0.01 0.01 | -1.35 -1.35", "O6 | -0.40 1.52 1.36 | 0.01 -0.01 -0.01 | 0.01 0.01 | -1.35 -1.35", "O7 | 2.06 -0.02 0.22 | 0.01 0.01 0.00 | 0.00 0.00 | -1.36 -1.37", "O8 | -2.06 -0.01 -0.22 | 0.00 0.01 0.00 | 0.00 0.00 | -1.36 -1.37", "Ga1 | 0.75 -2.90 1.64 | -0.06 -0.06 0.01 | 0.00 0.00 | 1.99 1.99", "Ga2 | -0.76 -2.90 -1.64 | 0.06 -0.06 -0.02 | 0.00 0.00 | 1.99 1.99", "O9 | 0.21 -4.53 -1.15 | 0.06 0.00 -0.24 | -0.45 0.00 | -1.05 -1.34", "O10 | -0.22 -4.52 1.15 | -0.06 0.00 0.24 | -0.46 0.00 | -1.04 -1.34", "Ga3 | -2.27 -4.56 1.01 | 0.08 0.00 0.03 | 0.00 0.00 | 2.05 2.05", "Ga4 | 2.27 -4.57 -1.00 | -0.08 0.00 -0.03 | 0.00 0.00 | 2.05 2.05", "Ga5 | 0.73 -6.10 1.64 | -0.05 0.04 0.02 | -0.01 0.00 | 1.98 1.98", "Ga6 | -0.74 -6.10 -1.64 | 0.04 0.04 -0.02 | -0.01 0.00 | 1.98 1.98"]}, "curves_in_HSE06": {"columns": "x | Q in u½Å | the cell's energy in eV above its own minimum, of Zr_Ga–v_Ga(+1) | of Zr_Ga–v_Ga(0). Brackets mark a point that the curve leaves out, as one charge's electrons are changing their state there or before it, and a dash one that wasn't obtained.", "points": ["-1.38 | -3.42 | (2.416) | (4.826)", "-1.08 | -2.68 | 1.450 | (3.642)", "-0.76 | -1.88 | 0.639 | (2.851)", "-0.42 | -1.03 | 0.173 | (2.394)", "0.00 | 0.00 | 0.000 | 1.165", "0.25 | 0.62 | 0.052 | 0.638", "0.50 | 1.24 | 0.192 | 0.277", "0.75 | 1.86 | (0.380) | 0.068", "1.00 | 2.48 | (0.479) | 0.000", "1.36 | 3.37 | (0.597) | 0.132", "1.76 | 4.38 | (1.024) | 0.589", "2.19 | 5.43 | – | 1.388", "2.65 | 6.58 | – | 2.586"]}, "host_crystal": {"primitive_cell_Å": ["0.0000 3.0398 0.0000", "-1.3888 0.0000 5.6410", "6.1283 -1.5199 0.0022"], "supercell_matrix": [[-2, -2, -1], [-4, 1, 0], [1, -1, -2]], "nearest_image_Å": 12.6, "means_over_directions_in_r²SCAN": {"optical_permittivity": 3.78, "static_permittivity": 11.0, "mean_longitudinal_optical_phonon_meV": 80}, "masses_of_one_band_and_valley_in_HSE06": {"electron": {"density_of_states": 0.27, "harmonic_mean": 0.27}, "hole": {"density_of_states": 3.7, "harmonic_mean": 3.6}}}, "notes_on_the_results": {"notes_with_values_in_HSE06_unless_they_name_another_method": ["This Zr_Ga–v_Ga(+1) lies 0.68 eV above the lowest that was found at that charge, and so is metastable. The level between the two charges' lowest states is at 1.04 eV from the valence band's edge.", "In Zr_Ga–v_Ga(+1), Zr has left its site.", "Zr_Ga–v_Ga(+1) is never the lowest charge (a negative U), by at least 0.09 eV: +2 and 0 are equal at 1.13 eV from the valence band's edge.", "Zr_Ga–v_Ga(+1) has opposed moments, and may be a broken-symmetry stand-in for its true spin state.", "In Zr_Ga–v_Ga(0), Zr has left its site.", "In HSE06 Zr_Ga–v_Ga(0) changes its electronic state on the way to the conduction band, probably as its remaining hole hops to the carrier's atom. Its curve is extended from before that change.", "In r²SCAN a carrier spread over the cell on relaxing, so there are no values.", "The search's lowest states of these two charges lie on different sites, so the level between those needs a change of site."]}, "run_times": ["HSE06 relaxation and search for lower electronic states in our DFT code, 4 runs (169 atoms): 26 to 53 s each on one H100.", "HSE06 in our DFT code: both charges' relaxations, the points of both curves, and the searches for lower electronic states (169 atoms): 308 s on one H100.", "HSE06 relaxation of the perfect supercell, and band edges in the primitive cell, in our DFT code (170 atoms): 19 s on one H200.", "HSE06 electron–phonon couplings with the band edges in our DFT code (169 atoms): 134 s on one H100.", "DD-r²SCAN in our DFT code: both charges' relaxations, the points of both curves, and the searches for lower electronic states (169 atoms): 614 s on one H100.", "DD-r²SCAN relaxation of the perfect supercell, and band edges in the primitive cell, in our DFT code (170 atoms): 17 s on one H200.", "HISS in our DFT code: both charges' relaxations, the points of both curves, and the searches for lower electronic states (169 atoms): 527 s on one H100.", "HISS relaxation of the perfect supercell, and band edges in the primitive cell, in our DFT code (170 atoms): 51 s on one H200.", "r²SCAN in our DFT code: both charges' relaxations, the points of both curves, and the searches for lower electronic states (169 atoms): 1,686 s on 32 vCPUs (Intel Xeon Platinum 8488C).", "r²SCAN relaxation of the perfect supercell, and band edges in the primitive cell, in our DFT code (170 atoms): 20 s on 32 vCPUs (AMD EPYC)."]}